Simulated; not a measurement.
{"formula": "C10H16CaCuO10", "space_group": "P-1", "property": "band gap", "method": {"name": "HSE06, without phonons or spin–orbit coupling", "program": "dft", "known_error": "In our tests on nine magnetic oxides of copper, HSE06's gap was always wider than the measured one, by 1.4 eV on average."}, "notes": ["The least direct gap is taken within one spin.", "HSE06's band edges were sought on its k-mesh, at points where the ground state's bands lie at or near their edges, and where its own levels pointed to a narrower gap. So a place that symmetry doesn't fix is usually taken from those bands, and is only rough.", "Excitations within a partly filled d shell can absorb light far below this gap.", "Coordinates of k are in the reciprocal axes of the conventional cell.", "The remaining notes are on the crystal's structure and ground state.", "r²SCAN binds monovalent Cu in oxides too weakly against divalent Cu and the metal, by about 0.1 eV for each Cu atom in our test against measurement. So it makes Cu₂O unstable against CuO and Cu, though the real one is stable.", "r²SCAN+rVV10 can choose the wrong magnetic order, or give one to a crystal that really has none."], "caution": "The crystal's structure or ground state is in some doubt; see the notes after the results.", "structure": {"cell": {"a": 8.713, "b": 9.526, "c": 9.571, "alpha": 79.26, "beta": 67.62, "gamma": 74.51}, "sites": [["Ca", "2i", -0.0031, 0.2461, 0.2441], ["Cu", "2i", 0.1818, 0.1179, 0.7903], ["H", "2i", 0.1388, 0.8889, 0.4194], ["H", "2i", 0.1504, 0.9732, 0.5364], ["H", "2i", 0.1562, 0.5048, 0.0401], ["H", "2i", 0.1645, 0.3811, 0.953], ["H", "2i", 0.2414, 0.5247, 0.3698], ["H", "2i", 0.1815, 0.7025, 0.2021], ["H", "2i", 0.4254, 0.3996, 0.2717], ["H", "2i", 0.4367, 0.5117, 0.3933], ["H", "2i", 0.3792, 0.6154, 0.0767], ["H", "2i", 0.3724, 0.737, 0.1993], ["H", "2i", 0.4586, 0.1497, 0.6197], ["H", "2i", 0.4828, 0.9542, 0.8207], ["H", "2i", 0.4512, 0.1269, 0.023], ["H", "2i", 0.4467, 0.238, 0.1515], ["H", "2i", 0.4564, 0.8315, 0.5805], ["H", "2i", 0.4325, 0.7093, 0.4779], ["C", "2i", 0.2036, 0.2433, 0.491], ["C", "2i", 0.217, 0.4063, 0.659], ["C", "2i", 0.2131, 0.8146, 0.9073], ["C", "2i", 0.2071, 0.9866, 0.08], ["C", "2i", 0.3146, 0.3338, 0.5103], ["C", "2i", 0.3566, 0.4497, 0.378], ["C", "2i", 0.3004, 0.8432, 0.0076], ["C", "2i", 0.3087, 0.7166, 0.129], ["C", "2i", 0.4799, 0.2293, 0.5196], ["C", "2i", 0.482, 0.8603, 0.9059], ["O", "2i", 0.1446, 0.8768, 0.5202], ["O", "2i", 0.1601, 0.4007, 0.0514], ["O", "2i", 0.1644, 0.2685, 0.3763], ["O", "2i", 0.1757, 0.6946, 0.9214], ["O", "2i", 0.1718, 0.1037, -0.0039], ["O", "2i", 0.1696, 0.3227, 0.7827], ["O", "2i", 0.1592, 0.1398, 0.5951], ["O", "2i", 0.1881, 0.5406, 0.6572], ["O", "2i", 0.1819, 0.9144, 0.8047], ["O", "2i", 0.1707, 0.9926, 0.2176]], "relaxed_in": "r²SCAN+rVV10", "starting_structure": "a measured one from the Crystallography Open Database"}, "values": {"band_gap_eV": 4.18, "gap_type": "between opposite spins", "valence_top_at": "Γ", "conduction_bottom_at": "near k = (0.35, −0.28, 0.32)", "least_direct_gap_eV": 4.45, "least_direct_gap_at": "Γ", "sizes_of_the_largest_moments_within_atomic_spheres_μB": {"Cu": 0.74}}, "ground_state": {"method": "r²SCAN+rVV10", "program": "dft", "energy_above_hull_meV_per_atom": 120, "band_gap_eV": 1.85, "magnetic_order": "ferromagnetic", "kind_of_order_is_decided_in_this_method": false}, "notes_on_the_results": {"notes": ["The valence top is in the majority spin, and the conduction bottom in the other.", "The remaining notes are on the crystal's structure and ground state.", "The crystal's relaxation moved far from the starting structure.", "Its volume ends 6% smaller than in the measured structure from which it began. The calculation leaves out thermal and zero-point expansion.", "The magnetic order is undecided, since the lowest states are too close to rank with confidence."]}, "run_times": {"this_property": ["HSE06 single point with band energies (76 atoms, 12 k-points, bands at 7 k-points, spin-polarised): 3.7 min on 32 vCPUs (Intel Xeon)."]}}